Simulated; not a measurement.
{"formula": "BaNi2Sn2O7", "space_group": "I4/mmm", "property": "shifts of the vibrations at Γ with pressure", "method": {"name": "harmonic modes at Γ, from force constants by displacements in r²SCAN+U, in cells with 2% less and more volume, with the shape and atoms relaxed, in the same magnetic order", "program": "The DFT code, with our own scripts for the modes and their slopes", "known_error": "We haven't tested a magnet's slopes against measurement, but in 14 insulators without moments, half of 62 measured slopes, all under 10 cm⁻¹ per GPa, were met within 0.4."}, "notes": ["A Grüneisen parameter is −d ln ν/d ln V, and a slope is that times the frequency over the bulk modulus, both at zero pressure and 0 K.", "In our tests, two codes' Grüneisen parameters differed by up to 0.15 for lines above 170 cm⁻¹, and mostly by up to 0.4 for those from 90 to 150, and none under 90 was compared. For a line near 90 cm⁻¹ that pressure softens fast, they were −5.9 and −4.4.", "Polar modes are taken at their transverse frequencies.", "The magnetic order lowers the symmetry, and so splits some lines. Their means are given.", "The values leave out spin–orbit coupling.", "The remaining notes are on the crystal's structure and ground state.", "In our tests on oxides of divalent Mn or Ni, the gap in r²SCAN with a U was mostly too narrow, by up to 1.8 eV.", "r²SCAN+U can choose the wrong magnetic order, or give one to a crystal that really has none."], "structure": {"cell": {"a": 4.152, "c": 16.966}, "sites": [["Ba", "2a", 0, 0, 0], ["Ni", "4d", 0, 0.5, 0.25], ["Sn", "4e", 0, 0, 0.3809], ["O", "2b", 0, 0, 0.5], ["O", "4e", 0, 0, 0.2607], ["O", "8g", 0, 0.5, 0.1235]], "relaxed_in": "r²SCAN+U (U = 2.4 eV on Ni)", "starting_structure": "a calculated one from the Alexandria database"}, "values": {"highest_mode_slope_cm-1_per_GPa": 8.2, "highest_mode_gruneisen_parameter": 1.84, "least_gruneisen_parameter_of_modes_from_50_cm-1": 0.4, "modes": [{"frequency_cm-1": 107, "symmetry": "Eu", "allowed_in": "infrared", "gruneisen_parameter": 2.2, "slope_cm-1_per_GPa": 1.4, "kinetic_energy_and_motion": "Ba 72%, Ni 19%"}, {"frequency_cm-1": 115, "symmetry": "Eg", "allowed_in": "Raman", "gruneisen_parameter": 0.4, "slope_cm-1_per_GPa": 0.3, "kinetic_energy_and_motion": "Sn 85%"}, {"frequency_cm-1": 118, "symmetry": "A2u", "allowed_in": "infrared", "gruneisen_parameter": 2.9, "slope_cm-1_per_GPa": 2.1, "kinetic_energy_and_motion": "Ba 77%"}, {"frequency_cm-1": 164, "symmetry": "Eu", "allowed_in": "infrared", "gruneisen_parameter": 0.8, "slope_cm-1_per_GPa": 0.8, "kinetic_energy_and_motion": "Ni 43%, Sn 42%"}, {"frequency_cm-1": 184, "symmetry": "B1g", "allowed_in": "Raman", "gruneisen_parameter": 0.82, "slope_cm-1_per_GPa": 0.9, "kinetic_energy_and_motion": "Ni 90%"}, {"frequency_cm-1": 221, "symmetry": "A1g", "allowed_in": "Raman", "gruneisen_parameter": 1.72, "slope_cm-1_per_GPa": 2.3, "kinetic_energy_and_motion": "Sn 82%, O 18%"}, {"frequency_cm-1": 226, "symmetry": "Eg", "allowed_in": "Raman", "gruneisen_parameter": 0.77, "slope_cm-1_per_GPa": 1.1, "kinetic_energy_and_motion": "Ni 66%, O 33%"}, {"frequency_cm-1": 226, "symmetry": "Eu", "allowed_in": "infrared", "gruneisen_parameter": 0.81, "slope_cm-1_per_GPa": 1.1, "kinetic_energy_and_motion": "O 96%"}, {"frequency_cm-1": 248, "symmetry": "A2u", "allowed_in": "infrared", "gruneisen_parameter": 1.65, "slope_cm-1_per_GPa": 2.5, "kinetic_energy_and_motion": "Ni 74%, Sn 22%"}, {"frequency_cm-1": 265, "symmetry": "Eu", "allowed_in": "infrared", "gruneisen_parameter": 0.59, "slope_cm-1_per_GPa": 0.9, "kinetic_energy_and_motion": "O 90%"}, {"frequency_cm-1": 277, "symmetry": "Eg", "allowed_in": "Raman", "gruneisen_parameter": 0.8, "slope_cm-1_per_GPa": 1.4, "kinetic_energy_and_motion": "O 67%, Ni 23%"}, {"frequency_cm-1": 294, "symmetry": "B1g", "allowed_in": "Raman", "gruneisen_parameter": 2.28, "slope_cm-1_per_GPa": 4.0, "kinetic_energy_and_motion": "O 90%; stretches Ni–O"}, {"frequency_cm-1": 298, "symmetry": "B2u", "allowed_in": "neither Raman nor infrared", "gruneisen_parameter": 1.72, "slope_cm-1_per_GPa": 3.1, "kinetic_energy_and_motion": "O 100%; stretches Ni–O"}, {"frequency_cm-1": 299, "symmetry": "A2u", "allowed_in": "infrared", "gruneisen_parameter": 1.34, "slope_cm-1_per_GPa": 2.4, "kinetic_energy_and_motion": "O 79%, Sn 19%; stretches Ni–O"}, {"frequency_cm-1": 410, "symmetry": "Eu", "allowed_in": "infrared", "gruneisen_parameter": 2.51, "slope_cm-1_per_GPa": 6.2, "kinetic_energy_and_motion": "O 84%, Ni 15%; stretches Ni–O"}, {"frequency_cm-1": 435, "symmetry": "A1g", "allowed_in": "Raman", "gruneisen_parameter": 0.93, "slope_cm-1_per_GPa": 2.5, "kinetic_energy_and_motion": "O 93%; stretches Ni–O"}, {"frequency_cm-1": 448, "symmetry": "Eg", "allowed_in": "Raman", "gruneisen_parameter": 2.25, "slope_cm-1_per_GPa": 6.1, "kinetic_energy_and_motion": "O 92%; stretches Ni–O"}, {"frequency_cm-1": 576, "symmetry": "A1g", "allowed_in": "Raman", "gruneisen_parameter": 0.53, "slope_cm-1_per_GPa": 1.8, "kinetic_energy_and_motion": "O 88%; stretches Sn–O"}, {"frequency_cm-1": 582, "symmetry": "A2u", "allowed_in": "infrared", "gruneisen_parameter": 0.52, "slope_cm-1_per_GPa": 1.8, "kinetic_energy_and_motion": "O 93%; stretches Sn–O"}, {"frequency_cm-1": 608, "symmetry": "Eu", "allowed_in": "infrared", "gruneisen_parameter": 2.04, "slope_cm-1_per_GPa": 7.5, "kinetic_energy_and_motion": "O 96%; stretches Sn–O"}, {"frequency_cm-1": 612, "symmetry": "Eg", "allowed_in": "Raman", "gruneisen_parameter": 1.99, "slope_cm-1_per_GPa": 7.4, "kinetic_energy_and_motion": "O 96%; stretches Sn–O"}, {"frequency_cm-1": 732, "symmetry": "A2u", "allowed_in": "infrared", "gruneisen_parameter": 1.84, "slope_cm-1_per_GPa": 8.2, "kinetic_energy_and_motion": "O 96%; stretches Sn–O"}], "bulk_modulus_GPa": 165, "percent_change_of_axes_for_1_percent_of_volume": {"a": 0.31, "c": 0.38}}, "ground_state": {"method": "r²SCAN+U", "program": "dft", "energy_above_hull_meV_per_atom": 49, "magnetic_order": "antiferromagnetic"}, "notes_on_the_results": {"notes": ["A separate calculation of its harmonic spectrum, by frozen waves, found no imaginary mode at its own wavevectors."]}, "run_times": {"this_property": ["r²SCAN+U relaxation in a fixed cell, 6 runs (24 atoms, 160 k-points, spin-polarised): from 25 s (2 steps) to 2.5 min (4 steps) on 16 vCPUs (AMD EPYC), summing to 5.1 min.", "r²SCAN+U finite-difference Γ-point phonons with their ground state, 3 runs (24 atoms, 75 k-points, spin-polarised): 6.7 to 7.3 min each on 16 vCPUs (Intel Xeon), summing to 21 min.", "Together these used 6.9 vCPU-hours."]}}